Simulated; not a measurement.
{"formula": "YZn", "space_group": "Cmcm", "property": "a calculation that gave no result", "of": {"calculation": "magnetocrystalline anisotropy", "settings": {"functional": "r2SCAN", "self-consistent": false}}, "method": {"name": "magnetocrystalline anisotropy, for the crystal as relaxed in r²SCAN", "program": "dft"}, "caution": "The crystal's structure or ground state is in some doubt; see the notes after the results.", "structure": {"cell": {"a": 3.761, "b": 11.31, "c": 4.409}, "sites": [["Y", "4c", 0, 0.1488, 0.25], ["Zn", "4c", 0, 0.432, 0.25]], "relaxed_in": "r²SCAN", "starting_structure": "a calculated one from the Alexandria database"}, "ground_state": {"method": "r²SCAN", "program": "dft", "energy_above_hull_meV_per_atom": 31, "magnetic_order": "ferromagnetic", "kind_of_order_is_decided_in_this_method": false}, "notes_on_the_results": {"notes": ["The anisotropy is not settled, since the spins' response to spin–orbit coupling could not be solved.", "The remaining notes are on the crystal's structure and ground state.", "The crystal lies 31 meV per atom above another structure of this formula, a measured one (COD 1541248) in space group Pm-3m.", "The magnetic order is undecided, since a rougher run with opposed spins, which are slight within the atomic spheres, ended near or below parallel spins and wasn't followed up. DFT often gives a metal weak moments that the real one lacks, so this one's may not be real."]}, "run_times": {"this_calculation": ["r²SCAN single point with force-theorem magnetic anisotropy, stopped by an error (4 atoms, 540 k-points, spin-polarised): 33 s on 16 vCPUs (Intel Xeon)."]}}